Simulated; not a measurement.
{"formula": "YCu2Si2", "space_group": "P4/nmm", "property": "orbital make-up of the electronic states", "method": {"name": "r²SCAN, with Löwdin's projections of the states", "program": "our DFT code", "known_error": "In our tests on 61 crystals, our DFT code and VASP agreed within 0.05 eV on a centre and 1 point on a share nine times in ten, but another choice of orbitals often changes a share by 10 to 60% of itself, and typically moves a centre by 0.1 eV, or by 0.3 for an early metal's d and 0.7 for a metal's p."}, "notes": ["Our DFT code projects the states on free atoms' orbitals, made orthogonal by Löwdin's method, and our own script averages over energy, so counts and shares are approximate.", "A shell's centre is the mean energy of the middle 80% of its filled states, over all its element's atoms, and its marks are the means around their 10% and 90% points. Its count includes its share of the bonds, so a formally empty shell has one too.", "Energies are from the Fermi level, and states are counted down to −12 eV, or −17 for Y 4d and Si 3p. A shell may have gaps between its marks, so its centre is a mean and needn't be a level. Weight in a distant band can pull a mark far out, and the centre too.", "Densities of states are of both spins, and are converged to about 5%, except beside narrow peaks and in dips. Those at the Fermi level are averaged over about 0.1 eV, so beside a steep edge they take in its tail.", "The rest of the states lies in shells that aren't named, such as most elements' outer s, or in no orbital, as between the atoms. Most metals' empty p shells aren't projected on, so their neighbours' counts and shares take in part of that weight.", "The d shell of Y is wide enough to take in part of the neighbours' states, so its weight in the filled states and at the Fermi level can be too high."], "caution": "The crystal's structure or ground state is in some doubt; see the notes after the results.", "values": {"filled_shells": {"Y 4d": {"electrons_per_atom": 2.3, "centre_eV": -2.92, "lower_mark_eV": -8.0, "upper_mark_eV": -0.5}, "Cu 3d": {"electrons_per_atom": 9.7, "centre_eV": -4.06, "lower_mark_eV": -5.2, "upper_mark_eV": -2.7}, "Si 3p": {"electrons_per_atom": 3.2, "centre_eV": -3.69, "lower_mark_eV": -7.1, "upper_mark_eV": -0.9}}, "states_at_the_fermi_level_per_eV_per_atom": 0.32, "mean_states_per_eV_per_atom_in_ranges_from_the_fermi_level": {"−1.5 to 0 eV": 0.38, "−0.3 to 0 eV": 0.35, "0 to 0.3 eV": 0.29, "0 to 1.5 eV": 0.23}, "shares_at_the_fermi_level_percent": {"Si 3p": 40, "Y 4d": 29, "Cu 3d": 15, "the rest": 15}, "states_at_the_fermi_level_per_eV_per_atom_of_its_element": {"Y 4d": 0.47, "Cu 3d": 0.12, "Si 3p": 0.32}}, "structure": {"origin_choice": 2, "cell": {"a": 3.979, "c": 9.851}, "sites": [["Y", "2c", 0.25, 0.25, 0.2474], ["Cu", "2a", 0.75, 0.25, 0], ["Cu", "2c", 0.25, 0.25, 0.632], ["Si", "2b", 0.75, 0.25, 0.5], ["Si", "2c", 0.25, 0.25, 0.8685]], "relaxed_in": "r²SCAN", "starting_structure": "a calculated one from the Alexandria database"}, "ground_state": {"method": "r²SCAN", "program": "our DFT code", "energy_above_hull_meV_per_atom": 74, "magnetic_order": "none"}, "notes_on_the_results": {"notes": ["Within 1.5 eV of the Fermi level the density of states, per eV and atom and averaged over about 0.1 eV, is highest (0.46) at the lower end of that range. Within 1.5 eV of the Fermi level it is lowest (0.079) at +0.80 eV.", "The remaining notes are on the crystal's structure and ground state.", "The crystal lies 74 meV per atom above another structure of this formula, one from the Materials Project in space group I4/mmm."]}, "run_times": {"this_property": ["Our DFT code, r²SCAN single point with density of states (10 atoms, 324 k-points, 2,023-point k-mesh for the density of states): 12 s on 16 vCPUs (Intel Xeon)."]}}